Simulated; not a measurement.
{"material": "amorphous SiO₂/largely crystalline HfO₂ with an oxide layer of 50% P and 50% W", "family": "dipole layers between amorphous silica and largely crystalline hafnia", "design": {"dopant": "W", "codopant": "P", "share": 50}, "added_cations_1e14_per_cm2": {"P": 3.63, "W": 3.63}, "method": "Learned potentials made this structure. NEP89 quenched the two films, and PET-MAD relaxed them, and then, with every mass set to 25 u, melted the middle of the stack at 5000 K, held it at 3200 K for 4.5 ps, cooled it to 1400 K in 9 ps and then to 100 K, and relaxed it. r²SCAN at 500 eV (PAW, Γ point, dipole correction) then relaxed it for up to 12 steps, towards 0.12 eV/Å. Atoms tagged 0 stayed where the potentials put them, and those tagged 2 moved as one body. The undoped stacks' and crystalline oxides' values were calculated beforehand in the DFT code, with the same PAW files. A threshold shift is the vacuum step of a blank, which is the same stack with a layer of HfO₂, less this stack's. In trials with P alone, no chain of bonds joined the silica to the hafnia in 3 of 16 cells. The shift of such a cell is that of two separate faces with the oxide between them, and not of a bonded gate stack.", "check_against_measurements": "This method missed its check: for six elements, differences between mean shifts were 0.32 V off, where 0.25 was allowed and predicting no change gives 0.44. That supports a large change's direction, and not its size. The other quantities are unchecked. No measured shift was compared for P. No measured shift was compared for W.", "limits": "There is no silicon channel, gate metal or fixed charge, and the layer was put at the interface by hand. The potentials have no explicit long-range electrostatics. PET-MAD's energies favour large dipoles more than r²SCAN's do, so it probably exaggerates differences between layers. The slab's free faces can set its gap. The melt's height is fixed by an assumed volume for each oxide, which the added thickness mostly repeats.", "note": "This is one small glass. Its step scatters from glass to glass by 0.6 to 1.2 V, depending on the layer, so only the mean of many is a prediction. A state's shares are as the DFT code divides it among the atoms, and another division would give other shares.", "zero_of_the_shifts": "The blank only adds HfO₂ to HfO₂, which should shift nothing, yet its vacuum step lies 0.26 ± 0.05 V from that of the stack with no layer, for an unknown cause. So the zero of these shifts is unsure by about that much, and those from the blank were mostly more negative than the measured ones.", "threshold_shift_of_all_cells_V": {"mean": -0.335, "standard_error": 0.097, "cells": 124, "mean_from_the_stack_with_no_layer": -0.058}, "r2SCAN": {"vacuum_step_hafnia_less_silica_eV": -1.49, "slab_gap_eV": 3.018, "highest_filled_state_shares": {"Si": 0.0, "O": 0.94, "Hf": 0.01, "P": 0.04, "W": 0.0}, "lowest_empty_state_shares": {"Si": 0.01, "O": 0.4, "Hf": 0.04, "P": 0.01, "W": 0.55}, "threshold_shift_V": 0.071, "largest_force_left_eV_per_angstrom": 0.051, "dopants": {"P": {"effective_coordination_number": 3.86, "oxygen_bond_angstrom": 1.536, "share_of_its_oxygens_on_Si": 0.2, "share_of_its_oxygens_on_Hf": 0.47}, "W": {"effective_coordination_number": 4.38, "oxygen_bond_angstrom": 1.825, "share_of_its_oxygens_on_Si": 0.06, "share_of_its_oxygens_on_Hf": 0.67}}, "Si_O_Si_bridges": 46, "oxygens_on_one_Si": 4, "O_O_bonds": 0}, "structure_from_the_learned_potentials": {"cell_angstrom": [10.5, 10.5, 31.0], "elements": "Si O O Si Si Si Si O O Si Si O Si O O O O O O Si O O Si O O O O Si O Si O Si O O O O O O Si O O O Si O Si O Si Si O Si O Si Si O O Si O O O O O O O Si O Si O O O O O O O O O Hf Hf Hf O O O Hf O Hf O Hf O Hf Hf Hf O O O Hf O O Hf Hf O O Hf Hf O O O Hf O O Hf O O Hf O O O O O Hf Hf O O Hf O O Hf O O Hf Hf O O O O O O O O O O O Hf O O O P O O W O O O W O O O O O O O P O O P O O O O W W O O O P O", "tags": "000110000011010101110110011001011111011101001111100011011110010010101010121212222212222122112112112121211122111211212122112212222111211211211122111111111111111111111111111111", "positions_angstrom": [[0.76, 0.581, 6.147], [4.452, 4.374, 8.313], [8.65, 3.185, 7.036], [3.65, 3.347, 12.408], [9.611, 3.673, 10.654], [4.683, 7.5, 6.846], [5.706, 1.906, 6.24], [0.191, 9.733, 6.854], [2.17, 0.05, 5.495], [8.631, 1.666, 6.447], [6.453, 7.169, 10.863], [4.958, 6.833, 10.4], [9.533, 9.768, 7.996], [10.288, 4.302, 13.744], [4.379, 6.017, 6.234], [0.599, 3.714, 11.34], [1.183, 1.844, 7.072], [1.772, 0.06, 11.102], [8.649, 4.436, 11.728], [8.561, 1.28, 11.8], [5.341, 3.475, 5.975], [5.792, 10.2, 9.496], [5.971, 4.151, 14.283], [3.704, 10.429, 7.75], [3.813, 7.754, 8.202], [4.509, 10.199, 11.73], [2.725, 7.92, 10.916], [9.352, 4.511, 7.64], [2.787, 3.875, 6.336], [1.008, 4.575, 12.683], [4.206, 8.718, 5.856], [8.807, 3.834, 13.241], [10.262, 9.898, 9.443], [7.569, 4.316, 14.134], [5.777, 3.333, 15.654], [7.039, 0.732, 11.646], [7.197, 1.58, 5.697], [6.756, 8.691, 11.284], [3.25, 4.3, 9.43], [5.417, 5.688, 14.37], [8.646, 0.603, 7.69], [3.794, 3.899, 10.889], [1.56, 3.396, 7.284], [2.054, 3.38, 8.829], [3.53, 7.147, 9.725], [2.473, 4.121, 13.214], [1.636, 7.639, 12.122], [3.26, 0.661, 11.295], [5.013, 8.014, 13.45], [7.62, 7.162, 7.995], [9.89, 1.242, 5.454], [4.726, 0.668, 8.78], [6.013, 10.097, 11.109], [3.18, 1.812, 12.405], [8.622, 8.436, 7.992], [0.272, 9.915, 10.977], [7.348, 6.781, 9.572], [3.776, 1.332, 9.895], [5.107, 3.462, 13.116], [9.582, 4.357, 9.236], [0.354, 4.46, 7.005], [0.336, 8.438, 11.613], [4.675, 0.869, 5.52], [4.265, 4.461, 6.689], [9.669, 0.13, 11.913], [3.661, 10.243, 6.124], [2.66, 5.804, 9.514], [8.454, 5.859, 7.411], [1.188, 6.11, 12.257], [5.608, 1.663, 7.857], [9.014, 2.171, 10.51], [6.298, 7.531, 7.108], [1.451, 5.681, 18.5], [6.517, 1.592, 25.544], [5.763, 9.478, 19.438], [5.079, 1.591, 24.018], [8.525, 0.334, 18.198], [10.335, 5.086, 24.014], [6.192, 10.34, 23.731], [8.962, 5.085, 25.482], [3.666, 6.846, 23.539], [10.329, 1.59, 24.015], [4.346, 2.35, 17.791], [5.077, 8.592, 24.024], [3.664, 10.344, 23.536], [7.665, 10.339, 25.116], [8.924, 3.331, 23.531], [5.982, 4.864, 20.098], [7.667, 6.839, 25.116], [7.668, 3.336, 25.114], [10.125, 6.91, 20.013], [2.612, 7.26, 15.967], [3.706, 8.596, 25.496], [3.665, 7.058, 21.218], [9.8, 5.08, 21.816], [8.918, 6.841, 23.531], [3.133, 10.459, 21.538], [9.404, 10.395, 21.379], [1.265, 8.591, 25.543], [10.183, 1.67, 21.982], [2.415, 6.841, 25.12], [8.982, 3.178, 21.185], [6.2, 3.339, 23.723], [1.064, 10.426, 20.528], [3.525, 0.441, 19.483], [2.936, 3.774, 21.578], [0.951, 3.338, 23.723], [6.523, 5.087, 25.544], [1.215, 1.678, 19.518], [0.189, 7.378, 15.106], [8.249, 6.55, 17.254], [2.416, 3.338, 25.117], [8.033, 1.982, 16.822], [2.317, 8.578, 21.63], [0.944, 6.84, 23.73], [4.853, 8.738, 21.867], [0.942, 10.342, 23.73], [8.668, 7.081, 21.488], [2.412, 10.342, 25.12], [8.958, 8.591, 25.486], [7.238, 6.297, 20.473], [6.3, 10.215, 21.265], [3.708, 1.591, 25.492], [3.673, 3.337, 23.535], [3.534, 6.886, 17.795], [6.192, 6.842, 23.732], [1.271, 5.088, 25.543], [10.329, 8.591, 24.016], [5.084, 5.088, 24.019], [7.717, 8.868, 21.695], [9.71, 1.667, 19.368], [9.262, 9.537, 19.524], [8.914, 10.341, 23.529], [7.128, 3.613, 21.092], [1.066, 3.527, 20.56], [6.518, 8.59, 25.546], [2.068, 5.628, 21.224], [4.942, 1.089, 21.863], [1.265, 1.594, 25.545], [7.782, 1.038, 21.202], [0.928, 8.498, 20.005], [4.675, 5.097, 21.843], [3.711, 5.09, 25.488], [8.958, 1.586, 25.489], [0.802, 9.919, 17.028], [2.118, 8.162, 13.624], [1.516, 9.509, 15.676], [0.463, 5.216, 19.865], [10.226, 8.547, 21.903], [5.475, 0.708, 16.623], [5.526, 7.017, 17.03], [6.358, 2.426, 17.183], [0.87, 8.709, 17.951], [4.663, 6.399, 19.541], [1.487, 0.61, 17.686], [7.425, 9.244, 17.2], [2.702, 7.738, 19.436], [6.691, 6.414, 12.332], [9.855, 10.33, 16.736], [1.538, 7.946, 15.097], [9.509, 4.315, 19.368], [3.933, 3.74, 19.772], [6.001, 6.97, 13.66], [2.057, 3.06, 18.224], [4.042, 9.072, 17.515], [6.585, 1.141, 18.708], [3.754, 4.801, 17.484], [4.811, 10.47, 18.242], [7.127, 7.601, 16.541], [7.19, 7.386, 14.642], [6.455, 3.85, 18.302], [2.43, 1.829, 21.412], [3.487, 3.53, 18.261], [8.669, 2.213, 13.125]]}, "structure_after_r2SCAN": {"cell_angstrom": [10.5, 10.5, 31.0], "elements": "Si O O Si Si Si Si O O Si Si O Si O O O O O O Si O O Si O O O O Si O Si O Si O O O O O O Si O O O Si O Si O Si Si O Si O Si Si O O Si O O O O O O O Si O Si O O O O O O O O O Hf Hf Hf O O O Hf O Hf O Hf O Hf Hf Hf O O O Hf O O Hf Hf O O Hf Hf O O O Hf O O Hf O O Hf O O O O O Hf Hf O O Hf O O Hf O O Hf Hf O O O O O O O O O O O Hf O O O P O O W O O O W O O O O O O O P O O P O O O O W W O O O P O", "tags": "000110000011010101110110011001011111011101001111100011011110010010101010121212222212222122112112112121211122111211212122112212222111211211211122111111111111111111111111111111", "positions_angstrom": [[0.76, 0.581, 6.147], [4.452, 4.374, 8.313], [8.65, 3.185, 7.036], [3.608, 3.33, 12.377], [9.592, 3.655, 10.644], [4.683, 7.5, 6.846], [5.706, 1.906, 6.24], [0.191, 9.733, 6.854], [2.17, 0.05, 5.495], [8.631, 1.666, 6.447], [6.426, 7.163, 10.823], [4.927, 6.828, 10.385], [9.533, 9.768, 7.996], [10.264, 4.312, 13.737], [4.379, 6.017, 6.234], [0.576, 3.684, 11.341], [1.183, 1.844, 7.072], [1.764, 0.021, 11.099], [8.632, 4.423, 11.716], [8.557, 1.264, 11.8], [5.341, 3.475, 5.975], [5.79, 10.2, 9.498], [5.924, 4.145, 14.19], [3.704, 10.429, 7.75], [3.813, 7.754, 8.202], [4.499, 10.182, 11.728], [2.688, 7.923, 10.854], [9.352, 4.511, 7.64], [2.787, 3.875, 6.336], [0.984, 4.562, 12.67], [4.206, 8.718, 5.856], [8.789, 3.826, 13.23], [10.262, 9.939, 9.425], [7.524, 4.288, 14.101], [5.646, 3.364, 15.568], [7.038, 0.709, 11.662], [7.197, 1.58, 5.697], [6.738, 8.675, 11.262], [3.239, 4.308, 9.412], [5.354, 5.674, 14.258], [8.646, 0.603, 7.69], [3.754, 3.908, 10.875], [1.56, 3.396, 7.284], [2.054, 3.38, 8.829], [3.507, 7.14, 9.695], [2.449, 4.107, 13.205], [1.58, 7.622, 12.025], [3.246, 0.636, 11.289], [5.133, 8.072, 13.516], [7.62, 7.162, 7.995], [9.89, 1.242, 5.454], [4.726, 0.668, 8.78], [6.004, 10.09, 11.112], [3.141, 1.797, 12.386], [8.622, 8.436, 7.992], [0.258, 9.906, 10.956], [7.331, 6.766, 9.552], [3.77, 1.321, 9.898], [5.094, 3.429, 13.024], [9.582, 4.357, 9.236], [0.354, 4.46, 7.005], [0.273, 8.39, 11.497], [4.675, 0.869, 5.52], [4.265, 4.461, 6.689], [9.674, 0.12, 11.912], [3.661, 10.243, 6.124], [2.636, 5.805, 9.473], [8.454, 5.859, 7.411], [1.171, 6.089, 12.215], [5.608, 1.663, 7.857], [8.987, 2.157, 10.504], [6.298, 7.531, 7.108], [1.011, 5.621, 18.229], [6.277, 1.743, 25.274], [5.867, 9.206, 19.044], [4.838, 1.742, 23.748], [8.404, 0.344, 17.87], [10.094, 5.237, 23.744], [5.951, 10.491, 23.461], [8.721, 5.236, 25.212], [3.425, 6.997, 23.269], [10.089, 1.741, 23.745], [4.15, 2.439, 17.58], [4.836, 8.743, 23.754], [3.423, 10.495, 23.266], [7.424, 10.49, 24.846], [8.683, 3.482, 23.261], [5.765, 4.992, 19.893], [7.427, 6.99, 24.846], [7.427, 3.487, 24.844], [9.883, 7.027, 19.792], [2.39, 7.261, 15.791], [3.465, 8.747, 25.226], [3.421, 7.163, 20.937], [9.548, 5.22, 21.601], [8.677, 6.992, 23.262], [2.945, 10.528, 21.268], [9.175, 10.546, 21.096], [1.025, 8.742, 25.273], [10.005, 1.801, 21.703], [2.174, 6.992, 24.851], [8.652, 3.29, 21.046], [5.96, 3.49, 23.453], [0.925, 10.524, 20.218], [3.727, 0.211, 19.323], [2.699, 3.892, 21.294], [0.71, 3.489, 23.453], [6.282, 5.238, 25.274], [0.951, 1.81, 19.271], [0.018, 7.594, 14.853], [8.318, 6.575, 17.229], [2.176, 3.49, 24.847], [7.818, 2.036, 16.684], [2.086, 8.661, 21.321], [0.703, 6.992, 23.46], [4.613, 8.941, 21.538], [0.701, 10.493, 23.46], [8.409, 7.29, 21.225], [2.172, 10.493, 24.85], [8.717, 8.742, 25.216], [7.042, 6.415, 20.217], [6.07, 10.451, 20.807], [3.467, 1.742, 25.222], [3.432, 3.488, 23.265], [3.446, 6.924, 17.539], [5.952, 6.993, 23.463], [1.03, 5.239, 25.273], [10.088, 8.742, 23.746], [4.843, 5.239, 23.749], [7.468, 9.096, 21.368], [9.479, 1.658, 19.098], [9.092, 9.597, 19.258], [8.673, 10.492, 23.259], [6.821, 3.784, 20.997], [0.825, 3.631, 20.328], [6.277, 8.741, 25.276], [1.832, 5.735, 20.957], [4.747, 1.244, 21.617], [1.024, 1.745, 25.275], [7.574, 1.252, 21.035], [0.699, 8.588, 19.713], [4.426, 5.244, 21.586], [3.47, 5.241, 25.218], [8.717, 1.736, 25.219], [0.738, 10.046, 16.796], [2.078, 8.219, 13.482], [1.484, 9.609, 15.471], [0.116, 5.278, 19.658], [9.996, 8.717, 21.642], [5.377, 0.705, 16.474], [5.567, 6.943, 16.864], [6.136, 2.439, 17.09], [0.657, 8.807, 17.67], [4.498, 6.537, 19.304], [1.483, 0.658, 17.515], [7.392, 9.252, 16.84], [2.426, 7.698, 19.112], [6.656, 6.376, 12.262], [9.83, 10.552, 16.459], [1.408, 8.047, 14.914], [9.157, 4.338, 19.221], [3.724, 3.906, 19.506], [6.034, 6.936, 13.608], [1.855, 3.146, 17.986], [3.958, 8.943, 17.153], [6.426, 1.043, 18.638], [3.536, 4.874, 17.207], [4.845, 10.219, 17.98], [7.178, 7.519, 16.403], [7.3, 7.189, 14.539], [6.277, 3.84, 18.213], [2.323, 1.935, 20.941], [3.282, 3.612, 18.011], [8.673, 2.206, 13.117]]}, "run_times": ["melt and quench of 2 cells with the learned potential PET-MAD, 64 runs (174 atoms): 2,220 to 6,675 s each on 4 vCPUs (AMD EPYC, Intel Xeon).", "r²SCAN relaxation, 128 runs (174 atoms): 137 to 687 s each on 16 vCPUs (AMD EPYC, Intel Xeon).", "HSE06 single point, 4 runs (174 atoms): 412 to 804 s each on 16 vCPUs (AMD EPYC, Intel Xeon)."]}